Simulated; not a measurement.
{"formula": "Rb2LiAl3H12", "space_group": "R-3m", "property": "refractive index and optical absorption", "method": {"name": "r²SCAN by independent particles, moved to HSE06's gap, without excitons, local fields, phonons or spin–orbit coupling", "program": "dft", "known_error": "In our tests on 54 crystals with direct gaps over 1.2 eV, it missed the refractive index measured below the gap by 3% on average, while Abbe numbers were about a quarter too high, and absorption near the edge was often only half the measured."}, "notes": ["The remaining notes are on the crystal's structure and ground state.", "The gap in r²SCAN is typically 20 to 30% too narrow, by our tests."], "values": {"refractive_index_at_long_wavelengths": 1.83, "electronic_permittivity": 3.35, "refractive_index_at_589_nm": 1.88, "refractive_index_at_589_nm_by_polarisation": {"across c": 1.89, "along c": 1.84}, "birefringence_at_long_wavelengths": 0.046, "birefringence_at_589_nm": 0.051, "abbe_number": 25, "onset_of_direct_absorption_at_1_per_μm_eV": 4.98, "onset_above_band_gap_eV": 0.79, "onset_of_direct_absorption_at_10_per_μm_eV": 5.19, "direct_absorption_at_589_nm_per_μm": 0, "efficiency_of_an_ideal_solar_cell_0.5_μm_thick_by_direct_absorption_percent": 0.0}, "structure": {"cell": {"a": 6.598, "c": 16.491}, "sites": [["Rb", "6c", 0, 0, 0.3795], ["Li", "3a", 0, 0, 0], ["Al", "9d", 0.5, 0, 0.5], ["H", "18h", 0.1303, 0.8697, 0.1801], ["H", "18h", 0.1445, 0.8555, 0.934]], "relaxed_in": "r²SCAN", "starting_structure": "a guess, made by putting other elements into another crystal's structure, and relaxing or resizing it with learned potentials"}, "ground_state": {"method": "r²SCAN", "program": "dft", "energy_above_hull_meV_per_atom": 1, "magnetic_order": "none"}, "notes_on_the_results": {"notes": ["Every transition is moved up by 0.44 eV, which makes the least direct gap 4.19 eV, as in HSE06. That is also its band gap.", "The transition across r²SCAN's least direct gap, at Γ, is forbidden or nearly so: its Kane energy 2|p|²/m is under 0.01 eV. The first transition at that point whose mean Kane energy is 1 eV or more lies 2.67 eV higher.", "Direct absorption that is under 1 per μm, but can still matter in a thick piece, begins at the least direct gap of 4.19 eV.", "The polarisations' onsets lie close together: their spread, from where one reaches 1 per μm to where all do, is 0.04 eV.", "Up to 11 eV, the mean ε₂, smoothed by 0.1 eV, has peaks of 4.5 at 6.2 eV, 5.0 at 6.8 eV and 6.4 at 7.7 eV.", "The onsets share the error of HSE06's gap. In our tests on crystals other than halides to which it gave 4 to 6 eV, HSE06 missed 14 measured band gaps by 0.4 eV on average, nearly always too narrow, and 28 edges of absorption by as much, either way."]}, "run_times": {"this_property": ["HSE06 single point with band energies (18 atoms, 3×3×3 k-mesh, bands at 6 k-points): 10 s on 16 vCPUs (Intel Xeon).", "r²SCAN single point with independent-particle optics (18 atoms, 108 k-points, 69 bands, k·p interpolation between the k-points): 34 s on 4 vCPUs (Intel Xeon).", "r²SCAN single point with independent-particle optics (18 atoms, 108 k-points, 1 k-point for the optics, 30 empty bands): 8 s on 4 vCPUs (Intel Xeon).", "Together these used 5.5 vCPU-minutes."]}}